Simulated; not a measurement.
{"formula": "CaPd2Ga2", "space_group": "P4/nmm", "property": "plasma frequency and Fermi velocity", "method": {"name": "r²SCAN", "program": "The DFT code and BoltzTraP2 26.3.1", "known_error": "In our tests on 28 metals, its plasma frequencies missed the measured ones by 13% in the median and were mostly too high, most of all in the magnets Fe and FeSn, at 1.7 and 2.6 times the measured."}, "notes": ["BoltzTraP2 interpolated the bands from 276 irreducible k-points. The sums over the Fermi surface are at 300 K, without spin–orbit coupling. The plasma frequency is Drude's, unscreened. All electrons are taken to have one mean free path λ, which isn't calculated. Correlations that make electrons heavier are left out."], "structure": {"origin_choice": 2, "cell": {"a": 4.156, "c": 10.802}, "sites": [["Ca", "2c", 0.25, 0.25, 0.2533], ["Pd", "2a", 0.75, 0.25, 0], ["Pd", "2c", 0.25, 0.25, 0.6373], ["Ga", "2b", 0.75, 0.25, 0.5], ["Ga", "2c", 0.25, 0.25, 0.8688]], "relaxed_in": "r²SCAN", "starting_structure": "a calculated one from the Alexandria database"}, "values": {"plasma_frequency_eV": 4.67, "rms_fermi_velocity_1e5_m_per_s": 5.64, "resistivity_times_mean_free_path_1e-16_ohm_m2": 13.8, "lowest_plasma_frequency_eV": 4.17, "highest_plasma_frequency_eV": 4.9, "resistivity_times_mean_free_path_along_best_axis_1e-16_ohm_m2": 11.8, "resistivity_times_mean_free_path_along_worst_axis_1e-16_ohm_m2": 21.0}, "ground_state": {"method": "r²SCAN", "program": "dft", "energy_above_hull_meV_per_atom": 12, "magnetic_order": "none"}, "notes_on_the_results": {"notes": ["The plasma frequency is 4.90 eV in the ab plane and 4.17 along c, with a root mean square of 4.67. On their own k-mesh, these sums have 0.49 states per eV and atom at the Fermi level.", "The resistivity times λ is 11.8 × 10⁻¹⁶ Ω m² in the ab plane and 21.0 along c, with a harmonic mean of 13.8."]}, "run_times": {"this_property": ["r²SCAN single point with band energies (10 atoms, 256 k-points, bands at 50 k-points): 17 s on 4 vCPUs (AMD EPYC).", "r²SCAN single point with band energies, 4 runs (10 atoms, 256 k-points): from 11 s (bands at 126 k-points) to 18 s (bands at 320 k-points) on 16 vCPUs (AMD EPYC), summing to 54 s.", "BoltzTraP2, band interpolation and Boltzmann transport, 3 runs (10 atoms, 10 bands): from 9 s (50 irreducible k-points) to 10 s (276 irreducible k-points) on 4 vCPUs (AMD EPYC), summing to 28 s.", "Together these used 17 vCPU-minutes."]}}